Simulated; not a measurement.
{"formula": "AgCu2F4", "space_group": "C2/c", "property": "band gap", "method": {"name": "HSE06, without phonons or spin–orbit coupling", "program": "dft", "known_error": "In our tests on 44 magnetic insulators of 3d metals, HSE06 missed the measured gap, mostly an edge of absorption, by 0.7 eV on average, and was usually too wide."}, "notes": ["Coordinates of k are in the reciprocal axes of the conventional cell.", "The remaining notes are on the crystal's structure and ground state.", "Without a U, r²SCAN can turn an insulating oxide or halide with moments into a metal.", "r²SCAN can give a metal moments that are too large, or that the real one lacks, and can choose the wrong order."], "caution": "The crystal's structure or ground state is in some doubt; see the notes after the results.", "structure": {"cell": {"a": 7.712, "b": 10.307, "c": 5.337, "beta": 124.51}, "sites": [["Ag", "4e", 0, 0.3783, 0.25], ["Cu", "4a", 0, 0, 0], ["Cu", "4c", 0.25, 0.25, 0], ["F", "8f", 0.1148, 0.1789, 0.5916], ["F", "8f", 0.2175, 0.4247, 0.8288]], "relaxed_in": "r²SCAN", "starting_structure": "a calculated one from the Alexandria database"}, "values": {"band_gap_eV": 0.39, "gap_type": "direct", "valence_top_at": "zone-boundary point k = (0, 1, 0)", "conduction_bottom_at": "zone-boundary point k = (0, 1, 0)", "least_direct_gap_eV": 0.39, "sizes_of_the_largest_moments_within_atomic_spheres_μB": {"Cu": 0.7}}, "ground_state": {"method": "r²SCAN", "program": "dft", "energy_above_hull_meV_per_atom": 129, "band_gap_eV": 0.0, "magnetic_order": "ferromagnetic", "kind_of_order_is_decided_in_this_method": false}, "notes_on_the_results": {"notes": ["Both edges belong to the minority spin.", "The remaining notes are on the crystal's structure and ground state.", "The crystal's relaxation began in space group I4_1/a with 14 atoms in the primitive cell, and didn't keep that symmetry.", "The magnetic order is undecided, since the lowest states are too close to rank with confidence.", "The ground state's Fermi level lies about 0.4 eV above a gap of about 0.6 eV, with 2 electrons between them for every 14 atoms."]}, "run_times": {"this_property": ["HSE06 single point with band energies, 3 runs (14 atoms, 90 k-points, spin-polarised): from 90 s (bands at 5 k-points) to 2.4 min (bands at 10 k-points) on 16 vCPUs (AMD EPYC), summing to 5.8 min.", "PBEsol+U single point, 2 runs (14 atoms, 16 k-points, spin-polarised): 10 s each on 4 vCPUs (AMD EPYC).", "PBEsol+U search for the lowest filling of the orbitals (14 atoms, 16 k-points, spin-polarised, light settings): 69 s on 4 vCPUs (AMD EPYC).", "Together these used 98 vCPU-minutes."]}}